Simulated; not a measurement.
{"formula": "Y2Sc6O", "space_group": "I4/mmm", "property": "plasma frequency and Fermi velocity", "method": {"name": "r²SCAN", "program": "The DFT code and BoltzTraP2 26.3.1", "known_error": "In our tests on 28 metals, its plasma frequencies missed the measured ones by 13% in the median and were mostly too high, most of all in the magnets Fe and FeSn, at 1.7 and 2.6 times the measured."}, "notes": ["BoltzTraP2 interpolated the bands from 2184 irreducible k-points. The sums over the Fermi surface are at 300 K, without spin–orbit coupling. The plasma frequency is Drude's, unscreened. All electrons are taken to have one mean free path λ, which isn't calculated. Correlations that make electrons heavier are left out.", "These are the figures of the magnetic order that is given, and can change much with that order.", "The remaining notes are on the crystal's structure and ground state.", "r²SCAN can give a metal moments that are too large, or that the real one lacks, and can choose the wrong order."], "caution": "The crystal's structure or ground state is in some doubt; see the notes after the results.", "structure": {"cell": {"a": 7.313, "c": 8.018}, "sites": [["Y", "4d", 0, 0.5, 0.25], ["Sc", "4e", 0, 0, 0.2865], ["Sc", "8h", 0.2158, 0.2158, 0], ["O", "2a", 0, 0, 0]], "relaxed_in": "r²SCAN", "starting_structure": "a calculated one from the Alexandria database"}, "values": {"plasma_frequency_eV": 1.58, "rms_fermi_velocity_1e5_m_per_s": 1.39, "resistivity_times_mean_free_path_1e-16_ohm_m2": 29.6, "lowest_plasma_frequency_eV": 1.35, "highest_plasma_frequency_eV": 1.69, "resistivity_times_mean_free_path_along_best_axis_1e-16_ohm_m2": 26.1, "resistivity_times_mean_free_path_along_worst_axis_1e-16_ohm_m2": 40.6}, "ground_state": {"method": "r²SCAN", "program": "dft", "energy_above_hull_meV_per_atom": 112, "magnetic_order": "antiferromagnetic", "kind_of_order_is_decided_in_this_method": false}, "notes_on_the_results": {"notes": ["The plasma frequency is 1.69 eV in the ab plane and 1.35 along c, with a root mean square of 1.58. On their own k-mesh, these sums have 1.18 states per eV and atom at the Fermi level.", "The resistivity times λ is 26.1 × 10⁻¹⁶ Ω m² in the ab plane and 40.6 along c, with a harmonic mean of 29.6.", "The remaining notes are on the crystal's structure and ground state.", "The crystal's relaxation began in space group Fm-3m with 9 atoms in the primitive cell, and didn't keep that symmetry.", "The magnetic order is undecided, since a start with parallel spins from this structure ends lower.", "Against the structure on which the magnetic orders were first compared, the lowest one's relaxation strains the crystal by up to 16.7% and shifts atoms by up to 0.46 Å.", "Relaxed from the crystal's structure, a start with parallel spins ends as low or lower, so the magnetic order is in doubt."]}, "run_times": {"this_property": ["r²SCAN single point with band energies, 25 runs (18 atoms, 256 k-points, spin-polarised): from 50 s (bands at 30 k-points) to 3.6 min (bands at 320 k-points) on 16 vCPUs, summing to 45 min.", "BoltzTraP2, band interpolation and Boltzmann transport, 6 runs (18 atoms): from 5 s (30 bands, 30 irreducible k-points) to 64 s (34 bands, 2,184 irreducible k-points) on 4 vCPUs (AMD EPYC), summing to 1.8 min.", "Together these used 12 vCPU-hours."]}}